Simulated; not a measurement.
{"formula": "Cu2GeS3", "space_group": "Cc", "property": "point defect", "of": {"defect": "Sb on Ge's site"}, "method": {"name": "r²SCAN supercell at one k-point, searched from several starting structures in PBEsol, corrected for its size, and set against HSE06's band edges", "program": "VASP 6.6.1, with our DFT code for the band edges and the permittivity, and pydefect 0.10.1 for the correction", "known_error": "Twenty donors' levels were 0.15 eV from measured ones on average, but the seven deeper than 0.1 eV were 0.4 off and the worst 1.4; formation energies were 0.5 eV off for Schottky and Frenkel pairs, nearly all in halides, and a like calculation of neutral oxygen vacancies was 0.8 eV off."}, "notes": ["Only the nearest neighbours are listed, so longer bonds may be left out.", "The remaining notes are on the crystal's structure and ground state.", "r²SCAN puts Cu's and Ag's filled d levels too high, so such a compound's gap is typically 0.6 to 1.1 eV too narrow, and can close."], "caution": "Some of these results are doubtful; see the notes after them.", "values": {"host_band_gap_eV": 1.19, "stable_charges": null, "transition_levels": [{"charges": "0/-1", "above_valence_band_eV": null, "below_conduction_band_eV": null}], "formation_energy_with_fermi_level_at_valence_band_top_eV": {"0": null, "-1": 2.17}, "formation_energy_with_fermi_level_in_mid_gap_eV": null, "growth_for_these_energies": {"favours_the_defect": "most", "chemical_potentials_from_elements_at_0_K_eV": {"Sb": 0.0, "Ge": 0.0}, "in_equilibrium_with": ["the phases into which the crystal would decompose, in its place", "elemental Sb", "solid GeS₂ from the Materials Project", "solid Cu₅Ge₂S₇ (structure by analogy)"]}, "unpaired_electrons": {"0": 1, "-1": 0}}, "structure": {"cell": {"a": 6.423, "b": 11.211, "c": 6.443, "beta": 109.05}, "sites": [["Cu", "4a", 0, 0.0848, 0], ["Cu", "4a", 0.0043, 0.2521, 0.4993], ["Ge", "4a", 0.02, 0.4126, 0.0186], ["S", "4a", 0.3796, 0.0824, 0.1328], ["S", "4a", 0.3807, 0.2471, 0.6259], ["S", "4a", 0.384, 0.4155, 0.1243]], "relaxed_in": "r²SCAN", "starting_structure": "a calculated one from the Materials Project"}, "ground_state": {"method": "r²SCAN", "program": "our DFT code", "energy_above_hull_meV_per_atom": 9, "magnetic_order": "none"}, "notes_on_the_results": {"notes": ["Charges from +1 to −1 were calculated, in a supercell of 48 atoms whose images lie 9.8 Å apart. There, at one mean-value k-point, away from Γ, VASP relaxed ten defect structures with PBEsol, and then, with r²SCAN, the best at each charge that the defect held. A relaxation stops, often at its first step in the second functional, once it is predicted to gain under 4 meV more in the first or 8 meV in the second, and that gain is counted. One that runs out of steps may have up to 50 meV left. The size correction (after Kumagai and Oba) uses a static permittivity of 10.9 to 13.5 by axis, from our DFT code's perturbation theory with r²SCAN. That functional gives this crystal a direct gap of only 0.43 eV, so the permittivity is a rough one, from a coarse k-mesh that avoids the points of high symmetry.", "Aligned by the mean electrostatic potential, HSE06's valence-band top lies 0.62 eV below r²SCAN's, and its conduction-band bottom 0.12 eV above r²SCAN's, whose gap is 0.45 eV with the supercell's settings. Unless it is said below, a deep level stays put while those edges move, so its depth changes by that edge's shift.", "It isn't clear whether one of its orbitals shifts with a band edge from r²SCAN to HSE06, which leaves its acceptor level (between 0.19 and 0.81 eV above the valence-band top) unsettled.", "At a charge of 0, with one unpaired electron and 47% of the atoms' spin on three S, two Cu and one Sb, it has 4 S at 2.43 to 2.83 Å, where Ge had 4 S at 2.21 to 2.35 Å. At a charge of −1, it has 4 S at 2.48 to 2.92 Å, where Ge had 4 S at 2.21 to 2.35 Å.", "These energies put the crystal 9 meV per atom above its competing phases of other formulas, which is within the functional's error, so it is taken as level with them, which narrows the chemical potentials' range or fixes them.", "At a charge of −1 the defect can capture a hole from the valence-band top, which frees 0.81 eV. Its luminescence isn't settled, since its level (0/−1) turns on whether one of its orbitals moves with a band edge, which is in doubt, so these numbers are only for information. The atoms then move, by 2.9 amu^½ Å in mass-weighted distance, and give 0.08 eV to phonons, so the emission peaks at 0.72 eV. Of that relaxation, 0.02 eV is the correction for the cell's size, mostly for the ions' polarisation beyond it. The motion and its forces are only those within the cell. They relax too little within the cell for the phonons' energy to be told from noise, but by a classical estimate the band is 0.16 eV wide at half its height at 300 K. As it came, that energy is 22 meV, for a Huang–Rhys factor of 3.9, which is only for information. The two states' parabolas cross 1.5 eV up, which is the classical barrier to capture without light. Any error in HSE06's gap passes into these energies.", "This method gives each carrier all of its band edge's move from r²SCAN to HSE06, or none of it, though a carrier may really take a part. Carriers that several atoms near the defect share are given none, which may leave the calculated state too low at a charge of 0. Carriers in a wide orbital are given all of it, which raises the calculated state by 1.2 eV at a charge of +1, and may be too much. So the energy at a charge of +1 or 0 turns on that, and isn't settled. That leaves the list of stable charges and the level (0/−1) unsettled.", "The charge +1 would be stable if its energy weren't taken to move with the valence-band top from r²SCAN to HSE06. In our runs HSE06 gave about two thirds of such defects a positive charge, so any level near that band may be wrong, and +1 may be stable.", "These numbers aren't settled, and are only for information. The charges that came out stable are 0 and −1. With the Fermi level at the valence-band top, the formation energy came out at 2.12 eV at a charge of +1 and 1.37 eV at 0. Counted from the valence-band top, the runs put the level (0/−1) at 0.81 eV. In mid-gap the formation energy came out at 1.37 eV."]}, "run_times": {"this_property": ["Our DFT code, r²SCAN single point (12 atoms, 36 k-points): 11 s on 4 vCPUs (AMD EPYC).", "Our DFT code, HSE06 single point with band energies (12 atoms, 80 k-points, bands at 3 k-points): 2.4 min on 16 vCPUs (AMD EPYC).", "Our DFT code, r²SCAN single point with band energies (12 atoms, 100 k-points, bands at 4 k-points): 19 s on 4 vCPUs (AMD EPYC).", "Our DFT code, r²SCAN DFPT permittivity and Born charges with their ground state (12 atoms, 36 k-points): 2.9 min on 16 vCPUs (AMD EPYC).", "Our DFT code, r²SCAN DFPT Γ-point phonons with their ground state (12 atoms, 36 k-points): 16 min on 16 vCPUs (AMD EPYC).", "pydefect, finite-size charge corrections, 10 runs: 2 to 3 s each on 4 vCPUs (AMD EPYC), summing to 26 s.", "Its runs, timed or not, include those on the perfect crystal, and any on an element, but not those behind its hull of competing phases."]}}